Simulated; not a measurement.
{"formula": "MgCdSe2", "space_group": "R3m", "property": "lattice thermal conductivity", "of": {"temperature_K": 600}, "method": {"name": "the phonons' Boltzmann equation with three-phonon, four-phonon and isotope scattering, and wave-like tunnelling between branches, on forces from r²SCAN+rVV10", "program": "The DFT code, phono3py 4.13 and FourPhonon 1.3, with our own scripts for the force constants", "known_error": "In our tests near 300 K, some in PBEsol, crystals that were too anharmonic for this method or had imaginary modes came out at 0.3 to 4 times the measured value."}, "notes": ["Mg and Cd are ordered here on sites with like surroundings, over which a real sample may mix them at random. The conductivity is the ordered model's. Scattering by disorder is left out, so the disordered alloy's may be several times lower, above all where it mixes unlike masses.", "An element's sites are numbered in the order in which the structure lists them.", "Wavevectors q are in the reciprocal axes of the conventional cell.", "The remaining notes are on the crystal's structure and ground state.", "The gap in r²SCAN+rVV10 is typically 20 to 30% too narrow, by our tests."], "caution": "Some of these results are doubtful; see the notes after them.", "structure": {"cell": {"a": 4.256, "c": 20.802}, "sites": [["Mg", "3a", 0, 0, 0], ["Cd", "3a", 0, 0, 0.4979], ["Se", "3a", 0, 0, 0.3709], ["Se", "3a", 0, 0, 0.8768]], "relaxed_in": "r²SCAN+rVV10", "starting_structure": "a calculated one from the Alexandria database"}, "values": {"conductivity_W_per_m_K": null}, "ground_state": {"method": "r²SCAN+rVV10", "program": "dft", "energy_above_hull_meV_per_atom": 15, "magnetic_order": "none"}, "notes_on_the_results": {"notes": ["The conductivity isn't settled, since in displacements as large as thermal motion's at 600 K the cubic forces are 33.7% of the harmonic ones, and we trust force constants of the lattice at rest only up to 30%. Its phonons' widths are on average 3.7% of their frequencies. The fitted force constants give no imaginary phonon.", "The solution itself came to 3.07 W/(m K), as a mean over directions. That and the figures below may be far off, and count as no values. In our tests, crystals that were too anharmonic mostly came out at 0.4 to 0.9 times their measured conductivities, but CuI at 4 times. The force constants were fitted to the forces in 150 randomly displaced supercells, with Born charges found by perturbation theory with r²SCAN.", "By direction, the solution came to 3.30 W/(m K) in the plane of a and b, and 2.60 along c.", "The heat capacity is 1.50 MJ/(m³ K). In displacements as large as classical thermal motion's, the cubic forces are 34% of the harmonic ones. The strongest bonds set that figure, which says little of a loosely held atom. Over all the modes, most of which carry little heat, the phonons' widths are on average 3.7% of their frequencies, and would be 1.9% without four-phonon scattering. Four-phonon collisions make 34% of the scattering of those that carry the heat.", "Half of the heat is carried by phonons below 37 cm⁻¹, and nine tenths below 94, in a spectrum that reaches 322 and whose widest gap runs from 200 to 267. Half is carried by free paths of over 22 nm, in modes that hold 1.7% of the heat capacity. Half is carried by phonons that are faster than 1.9 km/s, and half by those that live longer than 12 ps. These medians follow whichever modes still carry the heat, so more scattering can raise them.", "By frequency, in steps of 20 cm⁻¹ from zero, the shares of the heat are 21, 33, 15, 15, 8 and 4%, with 4% above 120. By branch, counted from the lowest at each wavevector, the first 6 carry 21, 26, 21, 15, 13 and 2%, and the other 6 together 1%.", "These are the 8 modes with the largest shares of the heat on this mesh of 3,249 wavevectors, each with its number of equivalent wavevectors, its frequency, speed and lifetime, and their joint share: branch 3 at q = (1/19, 0, 0), ×6, 20 cm⁻¹, 4.2 km/s, 63 ps, 4.5%; branch 2 at q = (1/19, 0, 0), ×6, 9 cm⁻¹, 2.0 km/s, 240 ps, 3.7%; branch 1 at q = (1/19, 0, 0), ×6, 8 cm⁻¹, 2.1 km/s, 170 ps, 3.0%; branch 2 at q = (0, 1/19, 1/3), ×6, 17 cm⁻¹, 2.6 km/s, 77 ps, 2.1%; branch 3 at q = (0, 1/19, 1/3), ×6, 29 cm⁻¹, 3.8 km/s, 35 ps, 2.0%; branch 3 at q = (1/19, 0, 1/3), ×6, 27 cm⁻¹, 3.7 km/s, 37 ps, 2.0%; branch 1 at q = (1/19, 0, 1/3), ×6, 14 cm⁻¹, 1.9 km/s, 120 ps, 1.7%; branch 2 at q = (1/19, 0, 1/3), ×6, 15 cm⁻¹, 2.0 km/s, 110 ps, 1.7%. The modes nearest Γ also stand for the longer waves that the mesh misses, so their shares, and those of the lowest frequencies, depend on the mesh. The four-phonon rates are sampled at random, so the lifetime and share of a mode that is scattered mostly that way can be far off.", "It would be 61% higher without four-phonon scattering, 1% higher with one isotope of each element, and 2% lower by relaxation times, which treat every collision as resisting the flow. Tunnelling between modes gives 3% of it, or 0.10 W/(m K), which is left out of the shares of the heat above. Our own correction for the longest sound waves, which phono3py's mesh samples poorly, gives 10% of the conductivity. In grains of 100 nm, whose walls scatter every phonon, it is 2.11 W/(m K), or 69% as much. Of the heat in those grains, tunnelling aside, half is carried below 51 cm⁻¹ and nine tenths below 105, and the lowest three branches carry 57%. With the bulk crystal's tunnelling, the conductivity within such a grain is 2.39 W/(m K) along a, 2.39 along b and 1.56 along c. Tunnelling isn't calculated again for the mean values without four-phonon scattering, with one isotope of each element and in grains, but is held at 0.10 W/(m K).", "By the fitted force constants, the lowest optical mode at Γ is 43 cm⁻¹, moving the atoms mostly perpendicular to c, with 60% of its kinetic energy on Se (49% on Se1 and 11% on Se2), 24% on Cd and 15% on Mg; and the lowest mode of the waves that double the cell, at q = (0, 0, 3/2), is 28 cm⁻¹, moving the atoms mostly perpendicular to c, with 63% of its kinetic energy on Cd and 37% on Se (37% on Se2). Under 40 cm⁻¹ the fit can be off by tens of cm⁻¹, and can hide a weak instability.", "A separate calculation of its harmonic spectrum, by frozen waves, found no imaginary mode at its own wavevectors."]}, "run_times": {"this_property": ["Drawing of randomly displaced supercells: 1 s on 4 vCPUs (Intel Xeon).", "r²SCAN+rVV10 single point, 80 runs: from 7 s (20 atoms, 18 k-points) to 38 s (32 atoms, 24 k-points) on 16 vCPUs (AMD EPYC), summing to 18 min.", "r²SCAN+rVV10 single point, 74 runs: from 11 s (16 atoms, 2×2×2 k-mesh) to 37 s (28 atoms, 8 k-points) on 4 vCPUs (AMD EPYC), summing to 28 min.", "r²SCAN DFPT permittivity and Born charges with their ground state (4 atoms, 196 k-points, further k-points of its own for the field's response): 46 s on 4 vCPUs (AMD EPYC).", "phono3py and FourPhonon, phonon Boltzmann transport with three-phonon scattering and randomly sampled four-phonon processes, after a fit of force constants to given forces (4 atoms, 3,249 three-phonon q-points): 2.8 min on 16 vCPUs (AMD EPYC).", "Together these used 7.4 vCPU-hours."]}}